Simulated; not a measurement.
{"formula": "Fe3BO6", "space_group": "Pnma", "property": "electric field gradients and quadrupole couplings", "method": {"name": "r²SCAN+U (U = 2.5 eV on Fe)", "program": "dft", "known_error": "In our tests on 74 crystals, none a known magnet or with a U, 83 quadrupole couplings lay typically 10% from the measured ones, but small ones can be far off, and in four salts with nearly degenerate d orbitals Fe's Mössbauer splittings were mostly 1.6 to 3 times too large."}, "notes": ["The gradients are for atoms at rest. Vzz is the tensor's principal value of largest size. A coupling is the size of eQVzz/h, for the isotope's tabulated quadrupole moment Q (Stone, IAEA, INDC(NDS)-0833, 2021). A site's number counts its element's sites in the structure's order.", "The gradients are those of the magnetic state, whose order, uneven filling of the orbitals or slight distortion can give a site a gradient or an asymmetry that the structure's symmetry forbids. Where it makes a site's atoms differ, the largest is given. An NQR line leaves out the hyperfine field of that order, which would split it.", "The remaining notes are on the crystal's structure and ground state.", "In our tests on oxides, the gap in r²SCAN with a U missed measured ones by 0.5 eV on average, and was about as often too wide as too narrow.", "r²SCAN+U can choose the wrong magnetic order, or give one to a crystal that really has none."], "values": {"sites": {"Fe1": {"Vzz_1e21_V_per_m2": 5.18, "asymmetry": 0.76}, "Fe2": {"Vzz_1e21_V_per_m2": -2.9, "asymmetry": 0.7}, "B": {"Vzz_1e21_V_per_m2": -0.48, "asymmetry": 0.4, "Vzz_axis": "towards a neighbouring O", "isotope": "11B", "quadrupole_coupling_size_MHz": 0.469, "highest_NQR_line_MHz": 0.241}, "O1": {"Vzz_1e21_V_per_m2": 5.67, "asymmetry": 0.24, "isotope": "17O", "quadrupole_coupling_size_MHz": 3.51, "highest_NQR_line_MHz": 1.04}, "O2": {"Vzz_1e21_V_per_m2": 4.1, "asymmetry": 0.8, "isotope": "17O", "quadrupole_coupling_size_MHz": 2.54, "highest_NQR_line_MHz": 0.694}, "O3": {"Vzz_1e21_V_per_m2": -5.05, "asymmetry": 0.67, "isotope": "17O", "quadrupole_coupling_size_MHz": 3.13, "highest_NQR_line_MHz": 0.875}, "O4": {"Vzz_1e21_V_per_m2": 4.09, "asymmetry": 0.36, "isotope": "17O", "quadrupole_coupling_size_MHz": 2.53, "highest_NQR_line_MHz": 0.741}}}, "structure": {"cell": {"a": 10.06, "b": 8.549, "c": 4.474}, "sites": [["Fe", "4c", 0.0874, 0.25, 0.0256], ["Fe", "8d", 0.1288, 0.5646, 0.5195], ["B", "4c", 0.2827, 0.25, 0.5894], ["O", "4c", 0.2814, 0.25, 0.2684], ["O", "4c", 0.4189, 0.25, 0.7249], ["O", "8d", 0.0348, 0.0824, 0.2656], ["O", "8d", 0.2148, 0.1119, 0.7342]], "relaxed_in": "r²SCAN+U (U = 2.5 eV on Fe)", "starting_structure": "a measured one from the Crystallography Open Database"}, "ground_state": {"method": "r²SCAN+U", "program": "dft", "energy_above_hull_meV_per_atom": 3, "magnetic_order": "antiferromagnetic"}, "notes_on_the_results": {"notes": ["By Löwdin's projections, B's p orbital along the axis of Vzz holds 0.63 electrons, and the two across it 0.60 each on average. These counts move charge from anions to cations, so they compare only between sites with like neighbours, and to about 0.03 electron. In our tests an imbalance of under 0.2 electron followed the gradient poorly."]}, "run_times": {"this_property": ["r²SCAN+U single point with electric field gradients (40 atoms, 108 k-points, spin-polarised): 55 s on 16 vCPUs (AMD EPYC).", "r²SCAN+U single point (40 atoms, 108 k-points, spin-polarised): 72 s on 16 vCPUs (AMD EPYC).", "Together these used 34 vCPU-minutes."]}}